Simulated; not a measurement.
{"formula": "Fe", "space_group": "Im-3m", "property": "magnetic ground state among collinear orders", "method": {"name": "r²SCAN", "program": "dft", "known_error": "On metals of V to Ni other than oxides and halides in our tests, it told rightly whether a magnet has a net moment or is an antiferromagnet in 82 of 96, made strong magnets' net moments 14% too large on average, and gave moments to 13 of 22 that have no magnetic order."}, "notes": ["The moments are spins alone, and a site's is that within a sphere whose radius is about 0.4 of its atom's shortest bond.", "Moments that are too large can reverse the polarisation's sign, as they do in iron.", "In our tests r²SCAN made most magnetic metals' net moments too large, a few by over half. A weak moment can be several times too large, and even a large one may not be real."], "caution": "Some of these results are doubtful; see the notes after them.", "values": {"magnetic_order": "ferromagnetic", "kind_of_order_is_decided_in_this_method": true, "net_moment_μB_per_formula_unit": 2.65, "magnetisation_T": 2.62, "site_moments_μB": {"Fe": 2.81}, "spin_polarisation_at_fermi_level_percent": -66, "list_of_orders": [{"order": "parallel spins", "energy_meV_per_magnetic_atom": 0}, {"order": "spins opposed in 1/4 of the Fe–Fe pairs at 2.48 Å and 1/3 at 2.87 Å", "energy_meV_per_magnetic_atom": 158}, {"order": "spins opposed in half of the Fe–Fe pairs at 2.48 Å and 1/3 at 2.87 Å", "energy_meV_per_magnetic_atom": 266}, {"order": "spins opposed in half of the Fe–Fe pairs at 2.48 Å and all at 2.87 Å", "energy_meV_per_magnetic_atom": 344}, {"order": "spins opposed in half of the Fe–Fe pairs at 2.48 Å and 2/3 at 2.87 Å", "energy_meV_per_magnetic_atom": 365}, {"order": "spins opposed in all of the Fe–Fe pairs at 2.48 Å and none at 2.87 Å", "energy_meV_per_magnetic_atom": 730}]}, "measured": ["The measured magnetic order is ferromagnetic (quoted by Kang et al., arXiv:2404.03545, 2024).", "The measured net moment is 2.22 μB per formula unit, at 4.2 K, by vibrating-sample magnetometry, on a polycrystal (Behrendt and Hegland, NASA Technical Memorandum X-2542, 1972).", "The measured ordered moment of its Fe atoms is 2.2 μB, by neutron scattering (quoted by Acharya, arXiv:1903.08221, 2019).", "A real order can be non-collinear, or repeat over a longer distance than any of the few arrangements that are calculated.", "A measured moment includes the orbital part, which a calculation without spin–orbit coupling leaves out.", "An ordered moment that is measured by neutrons includes the orbital part, and in an antiferromagnet is lowered by zero-point fluctuations of the spins, while a calculated one is the spin within a sphere.", "Measured: ordered moment 2.18 μB (for Fe, spin moment, 3d plus 4s, neutron diffraction).", "Measured: ordered moment 2.22 μB (bcc, for Fe, polarised neutron diffraction).", "Measured: saturation magnetisation 2.15 T (0.01% C).", "Measured: saturation magnetisation 2.14 T (bcc, 0 K).", "Measured: saturation magnetisation 2.187 T (saturation at 0 K).", "Measured: saturation moment per atom 2.2 μB (bcc, 0 K).", "Measured: saturation moment per atom 2.2 μB (bcc).", "Measured: saturation moment per atom 2.22 μB (from saturation magnetisation)."], "structure": {"cell": {"a": 2.866}, "sites": [["Fe", "2a", 0, 0, 0]], "relaxed_in": "r²SCAN", "starting_structure": "a measured one from the Crystallography Open Database"}, "ground_state": {"method": "r²SCAN", "program": "dft", "energy_above_hull_meV_per_atom": 0}, "notes_on_the_results": {"notes": ["By their coarse meshes of k-points, the list's energies can be several meV off.", "The polarisation is averaged over about 0.1 eV, and is negative since it favours the minority spin.", "This is the lowest state found from seven collinear starts. The list's distances and energies, per Fe, are from rougher runs with fewer k-points, on the structure relaxed from parallel spins. One opposed order ends in a cell of another shape, which differs from this one by a strain of up to 19%, and lies 326 meV per Fe above this state. That isn't a coupling of the spins. An order that turns over less often, as with two layers up and two down, lies closer to parallel spins, at +141 meV per Fe with the full k-points, but isn't counted as the best other state. The list leaves out the state without moments, which lies at +1240."]}}